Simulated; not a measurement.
{"property": "capture of carriers at a defect's level", "host": "bixbyite In₂O₃", "formula": "In2O3", "space_group": "Ia-3", "defect": "Li on a site of In", "symbol": "Li_In", "level": "(-1/-2)", "lies_on": "site 2 of In's 2 kinds (6 O at a mean 2.19 Å in the crystal)", "series": ["Capture at the levels of Li_In in bixbyite In₂O₃", "Capture at the (-1/-2) level of Li_In in bixbyite In₂O₃, alone and with a neighbouring defect", "Capture at the (-1/-2) level of defects on a site of In in bixbyite In₂O₃", "Capture at the (-1/-2) level of Li on a cation's site, in several hosts"], "method": "Every value is calculated by DFT, and not measured, in our plane-wave PAW DFT code. Each is under its method's name: the screened hybrid HSE06; DD-r²SCAN, which is r²SCAN with a share of 1/ε∞ = 0.232 of unscreened exact exchange; the middle-range hybrid HISS; or plain r²SCAN, whose gap is too narrow. The cell has 160 sites, on r²SCAN's lattice, with one mean-value k-point and smooth cutoffs centred on 510 eV (HSE06 and HISS) and 540 eV (DD-r²SCAN and r²SCAN). Each charge's start came from a search of many sites, shapes and spins in r²SCAN and HSE06. HSE06 relaxed those starts. To find two states that a downhill path joins, one charge's structure is then given the other charge and relaxed. Each method relaxed both states at those spins, and followed each along the line through the minima, with closed shells kept unpolarised. Lower electronic states were searched for at both minima's structures, and not at the other points. The points take a looser SCF tolerance than the default, which moved a test's energy by under 0.2 meV. Where the carrier leaves its orbital on the defect, the difference of the two curves is extended as a straight line. Levels have Kumagai and Oba's correction (Phys. Rev. B 89, 195205), and count from that method's own band edges. The ions beyond the cell are added, as a second vibration that a point charge displaces, to the relaxation energies, Huang–Rhys factors, light, barriers and cross-sections. Cross-sections follow Alkauskas, Yan and Van de Walle (Phys. Rev. B 90, 075202), on each method's anharmonic curves. All take HSE06's electron–phonon coupling with the bands within 26 meV of the edge, uncorrected for the cell's charge, and a point charge's Sommerfeld factor at HSE06's harmonic mean mass. That analysis is by our own code. There is no spin–orbit coupling, dispersion term, vibrational entropy or narrowing of the gap by vibrations.", "lab_check": {"result": "This kind missed most of the marks that were set before it was compared with measurements. Only its levels passed. The figures are HSE06's, mostly for Si, Ge and GaN, and no gate oxide or silicon nitride was checked.", "levels": "Passed in HSE06 and DD-r²SCAN, and missed in the other two. 55 of 57 were found, and missed by 0.13 eV on average (10% of the gap), and by up to 0.67. DD-r²SCAN's missed by 0.13, HISS's by 0.18 and r²SCAN's by 0.28. Differences within a host missed by 0.14 eV, which is 90% of their mean size, though those over 0.2 eV had the right sign in 93% of pairs. The only three in oxides (Ga₂O₃ and ZnO) were all about 0.4 eV too shallow (34 to 71% of their depth). HSE06's gaps of GaN and AlN are 8% too narrow, and the other hybrids' 5 to 16% too wide. Oxides' gaps may be further off.", "relaxation_energies": "Missed. 20 were too large by 0.17 eV on average (53% of the measured mean), as an offset and not a factor, and the other hybrids' were larger still. In GaN about 0.07 eV of that comes from how the measured ones are defined. Changes within a host were good to 28%, and those over 0.1 eV had the right sign in 96% of pairs. Ten phonon energies were 37% too low, largely as they leave out the ions beyond the cell.", "light": "Missed. All 16 energies were too low, by 0.45 eV on average (17%; DD-r²SCAN's missed by 12% and HISS's by 11%) and by up to 1.3 in ZnO, though changes over 0.2 eV within a host all had the right sign. Ten widths in GaN were within 11% on average, but their order was unreliable.", "cross_sections": "Missed badly. 30 of 44 got a value. The 16 that release under three times their relaxation energy were off by a median factor of 10, and by up to 10⁵. The other 14 were off by a median factor of about 6,000, and by up to 10¹⁰ or more, nearly all too low, as were all 7 at attractive centres.", "barriers": "Missed. The cross-sections' own had a value for only 11, which missed by 0.02 eV on average, or as much as their size. Of the 16 classical barriers on the curves, 8 were under 0.1 eV, and the rest were 0.12 to 2.3 eV. So a high barrier or a small cross-section here doesn't show that the real capture is slow."}, "known_error": "A random sample, of 69 levels of 25 defects, was repeated in HSE06 in a cell about twice as large, at one k-point. In gaps over 2 eV the levels moved by 0.3% of the gap on average, the relaxation energies by 1.5% of their mean and the barriers by 5% of theirs. In narrower gaps those were 1.3%, 7% and 27%, the last mostly in a few cases. Cross-sections typically moved under twofold, but at worst by over 10⁵ (in Ge). By the later, fuller set of those repeats, about one in nine distances between the minima, and one in seven Huang–Rhys factors, moved by 10% or more. Searching 26 crossings in all coordinates changed their barriers by about 20% of their mean, and lowered 5 by over 0.1 eV. In a small cell, VASP's HSE06 repeated 172 sums of the two relaxation energies to 0.3% of their mean in the wider gaps, and to 0.5% in the narrower. In one more it ended in another electronic state, and was 55% higher. A barrier that rests on an extended curve is rough. Searching 47 defects again, with three times the random moves, found a state that was over 0.1 eV lower at 5 of their 154 stable charges (3%), all in oxides.", "definitions": "Q is the mass-weighted distance along the straight line from the higher charge's minimum (x = 0) to the lower's (x = 1). A charge's relaxation energy is its energy at the other's structure above its own minimum. Its phonon energy is from the cell's curvature along Q about that minimum, and its Huang–Rhys factor counts the phonons in its relaxation. A barrier on the curves is the least classical energy at which the two states meet, with the carrier at its band's edge. Tunnelling or a crossing off the line can make a real activation energy far lower, and a repulsive centre's field adds to it. Marcus's is (released − λ)²/4λ, for the mean relaxation energy λ, where the two are within twofold. A capture is inverted if it releases more than the final charge's relaxation energy. Light's energies are vertical ones, between the level and that band's edge. They're given where they lie in the gap and both charges keep the carrier on the defect, and don't show that it glows. A width is at half height, for a Gaussian. It takes one vibration along the line for all those in the cell, and so is narrower than they would give wherever soft and stiff ones both take part. A cross-section is for direct capture by many phonons alone, into one final structure, and is the coefficient over √(3kT/m), with the density-of-states mass. It leaves out capture through excited or hydrogen-like states, other vibrations, Auger capture and light, so a real one can be far larger. The carrier is taken to be in its band, though many oxides trap holes by themselves. A host's atom between the sites, with an empty site beside it, has sometimes just swung aside by about 1 Å, with its bonds whole. A small v is a vacancy.", "notes_with_values_in_HSE06_unless_they_name_another_method": ["In this host HSE06 traps a hole with no defect, about 0.12 eV from its band's edge. So a defect binds one only by as much as its level is deeper than that.", "Some of these results are doubtful; see the notes after them."], "band_gap_eV": {"HSE06": 2.6, "DD-r²SCAN": 3.52, "HISS": 3.55, "r²SCAN": 1.67}, "level_above_valence_band_eV": {"HSE06": 1.38, "DD-r²SCAN": 1.95, "HISS": 1.9, "r²SCAN": 0.77}, "distance_between_the_minima_u½Å": {"HSE06": 3.08, "DD-r²SCAN": 3.19, "HISS": 3.32, "r²SCAN": 2.46}, "longest_move_of_an_atom_Å": {"HSE06": 0.18, "DD-r²SCAN": 0.19, "HISS": 0.2, "r²SCAN": 0.16}, "part_of_each_relaxation_energy_from_ions_beyond_the_cell_eV": 0.22, "states": [{"charge": -1, "net_spin_μB": 1, "structure_in_HSE06": "One Li lies 0.30 Å from a 6-fold site of In, with 5 O at 1.92 to 2.43 Å.", "relaxation_is_a_rough_one_from_an_extended_curve_in": "r²SCAN", "relaxation_energy_eV": {"HSE06": 0.89, "DD-r²SCAN": 1.12, "HISS": 1.27, "r²SCAN": 0.44}, "phonon_energy_meV": {"HSE06": 27, "DD-r²SCAN": 28, "HISS": 28, "r²SCAN": 23}, "Huang_Rhys_factor": {"HSE06": 28.0, "DD-r²SCAN": 35.0, "HISS": 40.0, "r²SCAN": 13.0}}, {"charge": -2, "net_spin_μB": 0, "structure_in_HSE06": "One Li lies on a 6-fold site of In, with 6 O at 2.05 to 2.46 Å.", "relaxation_energy_eV": {"HSE06": 1.17, "DD-r²SCAN": 1.25, "HISS": 1.34, "r²SCAN": 0.86}, "phonon_energy_meV": {"HSE06": 30, "DD-r²SCAN": 30, "HISS": 30, "r²SCAN": 30}, "Huang_Rhys_factor": {"HSE06": 35.0, "DD-r²SCAN": 37.0, "HISS": 40.0, "r²SCAN": 24.0}}], "electron_capture": {"reaction": "Li_In(-1) + e⁻ → Li_In(-2)", "centre": "repulsive", "energy_released_eV": {"HSE06": 1.22, "DD-r²SCAN": 1.57, "HISS": 1.65, "r²SCAN": 0.9}, "barrier_on_the_curves_eV": {"HSE06": 0.0, "DD-r²SCAN": 0.02, "HISS": 0.02, "r²SCAN": 0.0}, "Marcus's_barrier_eV": {"HSE06": 0.01, "DD-r²SCAN": 0.03, "HISS": 0.02, "r²SCAN": 0.03}, "emitted_light_eV": {"HSE06": 0.05, "DD-r²SCAN": 0.32, "HISS": 0.31}, "absorbed_light_that_frees_the_carrier_eV": {"HSE06": 2.12, "DD-r²SCAN": 2.69, "HISS": 2.91}, "doubts_on_the_cross_section": "The coupling along the line is very weak, as it is where symmetry forbids it, so other vibrations, or a band just past the edge, may carry the capture. The coupling was taken at a minimum beyond the stretch over which the curves follow one orbital, so it may be another orbital's.", "direct_multiphonon_cross_section_at_300_K_cm²": {"HSE06": 9.8e-19, "DD-r²SCAN": 6.4e-19, "HISS": 7.1e-19, "r²SCAN": 6e-19}, "its_range_among_the_hybrids_in_decades": 0.2, "in_HSE06": {"coupling_eV_per_u½Å": 0.0016, "coupling_taken_at": "Li_In(-2)", "Sommerfeld_factor_at_300_K": 0.035, "coefficient_at_300_K_cm³_per_s": 2.4e-11, "cross_section_cm²": {"150 K": 4.6e-19, "450 K": 1.2e-18}, "its_activation_energy_near_300_K_eV": 0.02}}, "hole_capture": {"reaction": "Li_In(-2) + h⁺ → Li_In(-1)", "centre": "attractive", "energy_released_eV": {"HSE06": 1.38, "DD-r²SCAN": 1.95, "HISS": 1.9, "r²SCAN": 0.77}, "barrier_rests_on_an_extended_curve_in": "HSE06, DD-r²SCAN, HISS and r²SCAN", "barrier_on_the_curves_eV": {"HSE06": 0.05, "r²SCAN": 0.08}, "Marcus's_barrier_eV": {"HSE06": 0.03, "DD-r²SCAN": 0.12, "HISS": 0.07, "r²SCAN": 0.01}, "emitted_light_eV": {"HSE06": 0.49, "DD-r²SCAN": 0.83, "HISS": 0.63}, "its_width_at_0_K_eV": {"DD-r²SCAN": 0.42, "HISS": 0.47}, "absorbed_light_that_frees_the_carrier_eV": {"HSE06": 2.55, "DD-r²SCAN": 3.2, "HISS": 3.23, "r²SCAN": 1.62}, "doubts_on_the_cross_section": "A value over 8.5e-15 cm² passes what s-wave scattering allows at 300 K, so it only shows that the capture is very fast.", "direct_multiphonon_cross_section_at_300_K_cm²": {"HSE06": 1.3e-13, "DD-r²SCAN": 1.5e-15, "HISS": 3.9e-14, "r²SCAN": 7.6e-14}, "its_range_among_the_hybrids_in_decades": 1.9, "in_HSE06": {"coupling_eV_per_u½Å": 0.011, "coupling_taken_at": "Li_In(-1)", "Sommerfeld_factor_at_300_K": 65.0, "coefficient_at_300_K_cm³_per_s": 6.6e-07, "cross_section_cm²": {"150 K": 1.6e-13, "450 K": 1.1e-13}, "its_activation_energy_near_300_K_eV": -0.01}}, "agreement_between_methods": {"the_level_lies": {"in the gap's upper half": "HSE06, DD-r²SCAN and HISS", "in the gap's lower half": "r²SCAN"}, "the_lower_barrier_on_the_curves_is": {"the electron's": "HSE06, DD-r²SCAN, HISS and r²SCAN"}, "the_electron's_capture_is": {"inverted": "HSE06, DD-r²SCAN, HISS and r²SCAN"}, "the_hole's_capture_is": {"inverted": "HSE06, DD-r²SCAN, HISS and r²SCAN"}, "range_of_λ_among_the_hybrids_as_percent_of_its_mean": 23}, "atoms_in_HSE06": {"orbital_that_takes_the_carrier": "By Löwdin's projections at x = 0.5 and one k-point, which can make like atoms differ, it has 71% on O6 (mostly p), 8% on O7 (mostly p) and 5% on O2 (mostly p), and 3% on the half of the atoms that is furthest from the defect.", "bonds_and_near_distances_that_change_most_Å_from_-1_to_-2": ["In2–O6 2.280 → 2.117", "O6–In1 2.262 → 2.118", "O1–Li1 1.919 → 2.054", "O4–Li1 2.331 → 2.464", "O6–In3 2.176 → 2.078", "In3–O8 2.182 → 2.277"], "columns": "atom | place at x = 0, in Å from the defect's middle | move to x = 1, in Å | moments at x = 0 and 1, in μB | Bader charges likewise", "nearest_atoms": ["Li1 | 0.00 0.00 0.00 | -0.07 0.07 0.15 | 0.00 0.00 | 0.91 0.91", "O1 | 1.07 -1.34 -0.85 | -0.01 0.02 0.01 | 0.00 0.00 | -1.34 -1.33", "O2 | -1.23 -1.24 1.15 | 0.02 -0.09 -0.01 | 0.03 0.00 | -1.31 -1.33", "O3 | -1.69 1.06 -1.19 | -0.02 0.02 -0.06 | 0.01 0.00 | -1.32 -1.32", "O4 | 1.19 1.50 -1.33 | 0.02 0.04 -0.02 | 0.00 0.00 | -1.33 -1.33", "O5 | 1.51 1.07 1.56 | 0.05 0.01 0.00 | 0.01 0.00 | -1.31 -1.32", "O6 | -1.39 1.60 1.79 | 0.04 -0.07 -0.13 | 0.82 0.00 | -0.80 -1.33", "In1 | -2.66 -0.18 2.36 | 0.11 0.09 -0.05 | 0.01 0.00 | 1.97 1.96", "In2 | -2.65 2.42 0.08 | 0.09 -0.02 0.08 | 0.01 0.00 | 1.97 1.97", "In3 | 0.40 2.44 2.72 | -0.13 -0.05 -0.07 | 0.00 0.00 | 1.97 1.96", "O7 | -1.26 3.36 3.76 | 0.00 0.06 0.07 | 0.08 0.00 | -1.29 -1.31", "O8 | 1.52 3.88 3.91 | -0.03 -0.03 -0.03 | 0.00 0.00 | -1.32 -1.32"]}, "curves_in_HSE06": {"columns": "x | Q in u½Å | the cell's energy in eV above its own minimum, of Li_In(-1) | of Li_In(-2). Brackets mark a point that the curve leaves out, as one charge's electrons are changing their state there or before it, and a dash one that wasn't obtained.", "points": ["-1.77 | -5.43 | 2.598 | (5.969)", "-1.29 | -3.97 | 1.398 | (4.448)", "-0.85 | -2.60 | 0.600 | 3.041", "-0.41 | -1.27 | 0.144 | 1.844", "0.00 | 0.00 | 0.000 | 0.949", "0.25 | 0.77 | 0.051 | 0.543", "0.50 | 1.54 | 0.200 | 0.246", "0.75 | 2.31 | 0.429 | 0.062", "1.00 | 3.08 | (0.672) | 0.000", "1.38 | 4.23 | (0.858) | 0.148", "1.75 | 5.39 | – | 0.611", "2.13 | 6.54 | – | 1.412", "2.51 | 7.71 | – | 2.614"]}, "host_crystal": {"primitive_cell_Å": ["5.0785 5.0785 5.0785", "5.0785 -5.0785 -5.0785", "-5.0785 5.0785 -5.0785"], "supercell_matrix": [[-1, 1, 0], [-1, -1, -2], [-1, -2, -1]], "nearest_image_Å": 14.4, "means_over_directions_in_r²SCAN": {"optical_permittivity": 4.31, "static_permittivity": 10.5, "mean_longitudinal_optical_phonon_meV": 70}, "masses_of_one_band_and_valley_in_HSE06": {"electron": {"density_of_states": 0.22, "harmonic_mean": 0.22}, "hole": {"density_of_states": 5.0, "harmonic_mean": 4.4}}}, "notes_on_the_results": {"notes_with_values_in_HSE06_unless_they_name_another_method": ["Li_In(-1) is never the lowest charge (a negative U), by at least 0.31 eV: 0 and -2 are equal at 1.70 eV from the valence band's edge.", "In HSE06 the carrier changes its orbital on the defect between the minima. The curves keep to one orbital, so barriers beyond that change are less sure."]}, "run_times": ["HSE06 relaxation and search for lower electronic states in our DFT code, 3 runs (160 atoms): 23 to 31 s each on one H100.", "HSE06 in our DFT code: both charges' relaxations, the points of both curves, and the searches for lower electronic states (160 atoms): 216 s on one H100.", "HSE06 relaxation of the perfect supercell, and band edges in the primitive cell, in our DFT code (160 atoms): 18 s on one H200.", "HSE06 electron–phonon couplings with the band edges in our DFT code (160 atoms): 245 s on one H100.", "DD-r²SCAN in our DFT code: both charges' relaxations, the points of both curves, and the searches for lower electronic states (160 atoms): 296 s on one H100.", "DD-r²SCAN relaxation of the perfect supercell, and band edges in the primitive cell, in our DFT code (160 atoms): 17 s on one H100.", "HISS in our DFT code: both charges' relaxations, the points of both curves, and the searches for lower electronic states (160 atoms): 291 s on one H100.", "HISS relaxation of the perfect supercell, and band edges in the primitive cell, in our DFT code (160 atoms): 38 s on one H200.", "r²SCAN in our DFT code: both charges' relaxations, the points of both curves, and the searches for lower electronic states (160 atoms): 703 s on 32 vCPUs (Intel Xeon).", "r²SCAN relaxation of the perfect supercell, and band edges in the primitive cell, in our DFT code (160 atoms): 28 s on 32 vCPUs (AMD EPYC)."]}